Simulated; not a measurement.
{"formula": "Na2CuAlAs2", "space_group": "Ibam", "property": "refractive index and optical absorption", "method": {"name": "r²SCAN by independent particles, moved to HSE06's gap, without excitons, local fields, phonons or spin–orbit coupling", "program": "dft", "known_error": "In our tests on 54 crystals with direct gaps over 1.2 eV, it missed the refractive index measured below the gap by 3% on average, while Abbe numbers were about a quarter too high, and absorption near the edge was often only half the measured."}, "notes": ["The onsets share the error of HSE06's gap. In our tests on 80 compounds of Cu or Ag, HSE06 missed the measured gap by 0.35 eV on average, and was usually too narrow.", "The remaining notes are on the crystal's structure and ground state.", "The gap in r²SCAN is typically 20 to 30% too narrow, by our tests."], "caution": "Some of these results are doubtful; see the notes after them.", "structure": {"cell": {"a": 5.61, "b": 14.05, "c": 5.952}, "sites": [["Na", "8j", 0.2297, 0.1758, 0], ["Cu", "4a", 0, 0, 0.25], ["Al", "4b", 0.5, 0, 0.25], ["As", "8j", 0.2374, 0.3934, 0]], "relaxed_in": "r²SCAN", "starting_structure": "a guess, made by putting other elements into another crystal's structure, and relaxing or resizing it with learned potentials"}, "values": {"refractive_index_at_long_wavelengths": 2.99, "electronic_permittivity": 8.95, "refractive_index_at_589_nm": 3.55, "refractive_index_at_589_nm_by_polarisation": {"along a": 3.56, "along b": 3.36, "along c": 3.72}, "birefringence_at_long_wavelengths": 0.25, "birefringence_at_589_nm": 0.364, "abbe_number": null, "onset_of_direct_absorption_at_1_per_μm_eV": 1.75, "onset_above_band_gap_eV": 0.33, "onset_of_direct_absorption_at_10_per_μm_eV": 2.41, "direct_absorption_at_589_nm_per_μm": 3.2, "efficiency_of_an_ideal_solar_cell_0.5_μm_thick_by_direct_absorption_percent": 25.0}, "ground_state": {"method": "r²SCAN", "program": "dft", "energy_above_hull_meV_per_atom": 0, "magnetic_order": "none"}, "notes_on_the_results": {"notes": ["Every transition is moved up by 0.30 eV, which makes the least direct gap 1.42 eV, as in HSE06. That is also its band gap.", "The transition across r²SCAN's least direct gap, at Γ, is allowed: its Kane energy 2|p|²/m is 2.60 eV, as a mean over polarisations (0.00 along a, 0.00 along b and 7.8 along c).", "Direct absorption that is under 1 per μm, but can still matter in a thick piece, begins at the least direct gap of 1.42 eV.", "Some polarisation reaches 1 per μm at 1.46 eV, and at 1.91 eV all of them do, a spread of 0.44 eV. By axis, it is first reached at 1.91 eV along a, 1.91 eV along b and 1.46 eV along c.", "Up to 8 eV, the mean ε₂, smoothed by 0.1 eV, has peaks of 13 at 3.9 eV and 14 at 5.6 eV.", "Light of 589 nm lies above the direct gap, so the index there is the real part of a complex one, which we haven't tested and which can change fast with the wavelength. The mean index rises by 0.3784 from 656 to 486 nm, for an Abbe number of 6.8, which doesn't count, since the crystal absorbs at or near those wavelengths.", "Sunlight (AM1.5G) offers 32.0 mA/cm² above the band gap of 1.42 eV, of which a film 500 nm thick on a mirror, with no reflection at its front, absorbs 24.3. With only the radiative loss of a perfect absorber with that gap, a film's efficiency would be 25.0%."]}, "run_times": {"this_property": ["HSE06 single point with band energies (12 atoms, 64 k-points, bands at 5 k-points): 24 s on 16 vCPUs (AMD EPYC).", "r²SCAN single point with independent-particle optics (12 atoms, 75 k-points, 116 bands, k·p interpolation between the k-points): 87 s on 4 vCPUs (Intel Xeon).", "r²SCAN single point with independent-particle optics (12 atoms, 75 k-points, 1 k-point for the optics, 18 empty bands): 27 s on 4 vCPUs (Intel Xeon).", "Together these used 14 vCPU-minutes."]}}